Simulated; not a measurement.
{"formula": "LaRhPtIn2", "space_group": "P4/nmm", "property": "orbital make-up of the electronic states", "method": {"name": "r²SCAN, with Löwdin's projections of the states", "program": "our DFT code", "known_error": "In our tests on 61 crystals, our DFT code and VASP agreed within 0.05 eV on a centre and 1 point on a share nine times in ten, but another choice of orbitals often changes a share by 10 to 60% of itself, and typically moves a centre by 0.1 eV, or by 0.3 for an early metal's d and 0.7 for a metal's p."}, "notes": ["Our DFT code projects the states on free atoms' orbitals, made orthogonal by Löwdin's method, and our own script averages over energy, so counts and shares are approximate.", "A shell's centre is the mean energy of the middle 80% of its filled states, over all its element's atoms, and its marks are the means around their 10% and 90% points. Its count includes its share of the bonds, so a formally empty shell has one too.", "Energies are from the Fermi level, and states are counted down to −12 eV, or −17 for La 5d, In 5s and In 5p. A shell may have gaps between its marks, so its centre is a mean and needn't be a level. Weight in a distant band can pull a mark far out, and the centre too.", "Densities of states are of both spins, and are converged to about 5%, except beside narrow peaks and in dips. Those at the Fermi level are averaged over about 0.1 eV, so beside a steep edge they take in its tail.", "The rest of the states lies in shells that aren't named, such as most elements' outer s, or in no orbital, as between the atoms. Most metals' empty p shells aren't projected on, so their neighbours' counts and shares take in part of that weight.", "The d shell of La is wide enough to take in part of the neighbours' states, so its weight in the filled states and at the Fermi level can be too high.", "The f shell of La is empty in the free atom, so its count is mixed in from other states, and its weight in the filled states and at the Fermi level depends much on the projection.", "These states are calculated without spin–orbit coupling, which would split In 5p and Pt 5d."], "structure": {"origin_choice": 2, "cell": {"a": 4.571, "c": 10.744}, "sites": [["La", "2c", 0.25, 0.25, 0.2336], ["Rh", "2a", 0.75, 0.25, 0], ["Pt", "2c", 0.25, 0.25, 0.6366], ["In", "2b", 0.75, 0.25, 0.5], ["In", "2c", 0.25, 0.25, 0.8801]], "relaxed_in": "r²SCAN", "starting_structure": "a calculated one from the Open Quantum Materials Database"}, "values": {"filled_shells": {"La 5d": {"electrons_per_atom": 1.9, "centre_eV": -2.48, "lower_mark_eV": -6.1, "upper_mark_eV": -0.3}, "La 4f": {"electrons_per_atom": 0.2, "centre_eV": -1.7, "lower_mark_eV": -4.0, "upper_mark_eV": -0.2}, "Rh 4d": {"electrons_per_atom": 8.4, "centre_eV": -2.23, "lower_mark_eV": -3.6, "upper_mark_eV": -1.3}, "Pt 5d": {"electrons_per_atom": 9.0, "centre_eV": -3.24, "lower_mark_eV": -4.4, "upper_mark_eV": -2.1}, "In 5s": {"electrons_per_atom": 1.1, "centre_eV": -6.0, "lower_mark_eV": -8.0, "upper_mark_eV": -1.7}, "In 5p": {"electrons_per_atom": 2.0, "centre_eV": -2.87, "lower_mark_eV": -6.0, "upper_mark_eV": -0.4}}, "states_at_the_fermi_level_per_eV_per_atom": 0.55, "mean_states_per_eV_per_atom_in_ranges_from_the_fermi_level": {"−1.5 to 0 eV": 0.53, "−0.3 to 0 eV": 0.48, "0 to 0.3 eV": 0.63, "0 to 1.5 eV": 0.61}, "shares_at_the_fermi_level_percent": {"In 5p": 37, "La 5d": 29, "Rh 4d": 11, "Pt 5d": 9, "In 5s": 3, "La 4f": 3, "the rest": 7}, "states_at_the_fermi_level_per_eV_per_atom_of_its_element": {"La 5d": 0.8, "La 4f": 0.095, "Rh 4d": 0.3, "Pt 5d": 0.24, "In 5s": 0.048, "In 5p": 0.51}}, "ground_state": {"method": "r²SCAN", "program": "our DFT code", "energy_above_hull_meV_per_atom": 77, "magnetic_order": "none"}, "notes_on_the_results": {"notes": ["Within 1.5 eV of the Fermi level the density of states, per eV and atom and averaged over about 0.1 eV, is highest (1.05) at the lower end of that range. Within 1.5 eV of the Fermi level it is lowest (0.44) at −0.85 eV."]}, "run_times": {"this_property": ["Our DFT code, r²SCAN single point with density of states (10 atoms, 256 k-points, 1,350-point k-mesh for the density of states): 20 s on 16 vCPUs (AMD EPYC)."]}}